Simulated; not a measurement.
{"formula": "Cs2S5", "space_group": "P2_12_12_1", "property": "effective masses", "method": {"name": "r²SCAN+rVV10 without spin–orbit coupling or phonons, as the bare bands' conductivity masses, averaged over each edge's carriers at 300 K", "program": "The DFT code and BoltzTraP2 26.3.1", "known_error": "We have no test on bands as narrow as its holes', whose masses depend strongly on the functional, and whose real carriers often hop as small polarons, while in our tests the electrons' masses of 12 semiconductors were 8% off HSE06's."}, "notes": ["A carrier's mass is the harmonic mean over directions.", "The distance to the next band is the least at one k-point, among the states within 0.1 eV of the edge.", "The remaining notes are on the crystal's structure and ground state.", "The gap in r²SCAN+rVV10 is typically 20 to 30% too narrow, by our tests."], "caution": "The crystal's structure or ground state is in some doubt; see the notes after the results.", "values": {"electron_mass_mₑ": 1.8, "electron_masses_by_direction_mₑ": {"along c": 1.2, "along a": 2.1, "along b": 2.8}, "electron_density_of_states_mass_mₑ": 2.2, "effective_density_of_conduction_states_at_300_K_per_cm3": 8.1e+19, "conduction_bottom_at": "Γ", "distance_to_the_next_conduction_band_eV": 0.0, "hole_mass_mₑ": 6.7, "hole_masses_by_direction_mₑ": {"along b": 4.0, "along a": 9.1, "along c": 11}, "hole_density_of_states_mass_mₑ": 6.1, "effective_density_of_valence_states_at_300_K_per_cm3": 3.8e+20, "valence_top_at": "Γ", "distance_to_the_next_valence_band_eV": 0.0}, "structure": {"cell": {"a": 6.741, "b": 7.165, "c": 18.106}, "sites": [["Cs", "4a", 0.075, 0.2375, 0.1611], ["Cs", "4a", 0.1058, 0.0762, 0.5184], ["S", "4a", 0.0473, 0.7315, 0.1556], ["S", "4a", 0.0664, 0.8968, 0.8094], ["S", "4a", 0.0705, 0.1236, 0.8817], ["S", "4a", 0.0893, 0.5738, 0.5243], ["S", "4a", 0.2564, 0.6892, 0.8493]], "relaxed_in": "r²SCAN+rVV10", "starting_structure": "a measured one from the Crystallography Open Database"}, "ground_state": {"method": "r²SCAN+rVV10", "program": "dft", "energy_above_hull_meV_per_atom": 0, "magnetic_order": "none"}, "notes_on_the_results": {"notes": ["The remaining notes are on the crystal's structure and ground state.", "Learned potentials relaxed some other structures of this formula and put them higher, and DFT didn't calculate them, so one may still be lower."]}, "run_times": {"this_property": ["r²SCAN+rVV10 single point with band energies, 6 runs (28 atoms, 12 k-points): from 19 s (bands at 18 k-points) to 2.4 min (bands at 320 k-points) on 16 vCPUs (AMD EPYC), summing to 8.5 min.", "BoltzTraP2, band interpolation and Boltzmann transport (28 atoms, 12 bands, 419 irreducible k-points): 10 s on 4 vCPUs (Intel Xeon).", "Together these used 2.3 vCPU-hours."]}}